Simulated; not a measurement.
{"formula": "Sc2IrPd3Sn4", "space_group": "P-4m2", "property": "optical response and colour of a metal", "method": {"name": "r²SCAN", "program": "dft", "known_error": "In our tests on 21 metals, its reflectance near 633 nm missed the measured one by 4 percentage points in the median, but by 19 to 28 in copper, TiN and AuAl₂, and in an earlier test by 38 in VN."}, "notes": ["The spectrum is that of independent particles, without local fields or spin–orbit coupling. The free electrons' damping isn't calculated, but taken as 0.1 eV. The transitions between bands are smeared by 0.1 eV, and their lifetimes, which would smooth peaks and dips, are left out.", "A reflectance is a flat surface's at normal incidence, and the colour is that of its mirror reflection in daylight. They and ε are means over polarisations. The film is free-standing and has that mean ε, and the sunlight is AM1.5G. The sphere is far smaller than the wavelength, and a value for a range is a mean over photon energy.", "The lowest plasmon is taken as the first energy at which ε₁ rises through zero with an ε₂ under 2, or under 5 if that zero is sharp. The strongest peak of energy loss can lie far higher. Over 8 eV ε₁ often grazes zero, so the plasmon can be many eV wide, and another zero could have counted. Its energy hasn't been tested against measurement."], "caution": "The crystal's structure or ground state is in some doubt; see the notes after the results.", "values": {"unscreened_plasma_energy_of_free_electrons_eV": 3.65, "least_unscreened_plasma_energy_over_polarisations_eV": 3.26, "polarisation_of_plasmon_and_onset": "across c", "lowest_plasmon_eV": 13.88, "interband_onset_eV": null, "reflectance_percent": {"450 nm": 55, "550 nm": 55, "633 nm": 58, "650 nm": 58}, "permittivity_at_633_nm": {"ε1": -4.3, "ε2": 20}, "interband_ε2": {"0.5 eV": 41, "0.75 eV": 39, "1 eV": 35, "1.25 eV": 37, "1.5 eV": 28, "2 eV": 19, "3 eV": 9.7, "5 eV": 7.0}, "plasmonic_quality_−ε1/ε2_at_633_nm": 0.22, "colour_CIELAB": {"L*": 79, "a*": 1, "b*": 2, "C*": 2}, "sunlight_absorbed_by_an_opaque_piece_percent": 40, "daylight_through_a_10_nm_film_percent": 25, "width_of_hyperbolic_range_eV": 0.0, "absorption_of_a_small_sphere_in_water_um2_per_um3": {"400 to 700 nm": 19, "700 to 1350 nm": 4.7}, "mean_interband_ε2_from_800_to_2500_nm": 35}, "structure": {"cell": {"a": 4.232, "c": 11.572}, "sites": [["Sc", "2g", 0, 0.5, 0.2029], ["Pd", "1a", 0, 0, 0], ["Pd", "2g", 0, 0.5, 0.6425], ["Ir", "1b", 0.5, 0.5, 0], ["Sn", "1c", 0.5, 0.5, 0.5], ["Sn", "1d", 0, 0, 0.5], ["Sn", "2g", 0, 0.5, 0.8616]], "relaxed_in": "r²SCAN", "starting_structure": "a guess, made by putting other elements into a known structure and scaling its cell"}, "ground_state": {"method": "r²SCAN", "program": "dft", "energy_above_hull_meV_per_atom": 240, "magnetic_order": "none"}, "notes_on_the_results": {"notes": ["The free electrons' plasma energy is 3.65 eV (3.8 across c and 3.3 along c). The plasmon is given for light polarised across c, where the crystal conducts best. That polarisation's ε₁ first rises through zero at 0.69 eV, but with an ε₂ of 36 that is too damped to count as a plasmon. The lowest zero that is sharp, or has little loss, is the plasmon at 13.88 eV.", "For light polarised across c, the ε₂ of the transitions between bands is already over 1 at 0.3 eV, the lowest energy that is looked at, so no onset is given. A clear window, in which it stays under 1 just above the plasmon, is looked for only where the plasmon lies under 5 eV.", "The absorption of a small sphere of it in water has no strong, clear peak between 0.5 and 5 eV, but rises to 67 μm² per μm³ by 5 eV. The sphere's plasmon needs ε₁ near −3.5 and a small ε₂.", "From 0.70 eV to 1.29 eV, ε₁ is negative for one polarisation and positive for another, and that is the widest of several such stretches. But to count as hyperbolic it has to be larger in size than ε₂ in both, and no such range is 0.05 eV wide. Within that stretch it comes nearest at 0.96 eV, where ε is 8.3 + 36i across c and −9.8 + 37i along c.", "The remaining notes are on the crystal's structure and ground state.", "The crystal's relaxation moved far from the starting structure."]}, "run_times": {"this_property": ["r²SCAN single point with independent-particle optics (10 atoms, 300 k-points, 75-point k-mesh for the optics, 167 bands, k·p interpolation between the k-points): 2.7 min on 4 vCPUs (Intel Xeon)."]}}